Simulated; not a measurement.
{"formula": "Ti11Rh4Zn9", "space_group": "Cmmm", "property": "Bader charges", "method": {"name": "r²SCAN, with Bader's analysis of the density", "program": "our DFT code", "known_error": "In our tests on over 100 crystals, our DFT code's and VASP's mean charges of an element differed by 0.01 e in the median, and by about 0.3 e at most, in perchlorates, where our DFT code's match a calculation with all the electrons."}, "notes": ["Sites are numbered by element in the order of the structure's list, and are given only where an element's atoms differ by 0.05 e or more.", "A Bader charge is not an oxidation state: in a salt it's usually smaller, and in an alloy it also counts how the atoms share the space.", "Our own script averages the atoms' charges, and gives any maximum of the density on a bond between two like atoms of a non-metal or metalloid to those atoms.", "Electrons between the atoms, as in an electride, count as an atom's unless the density has a maximum there.", "The remaining notes are on the crystal's structure and ground state.", "r²SCAN can give a metal moments that are too large, or that the real one lacks, and can choose the wrong order."], "structure": {"cell": {"a": 12.838, "b": 19.332, "c": 2.987}, "sites": [["Ti", "2a", 0, 0, 0], ["Ti", "4g", 0.2947, 0, 0], ["Ti", "4i", 0, 0.1573, 0], ["Ti", "4i", 0, 0.3641, 0], ["Ti", "8p", 0.2328, 0.1751, 0], ["Rh", "8q", 0.155, 0.3973, 0.5], ["Zn", "2c", 0.5, 0, 0.5], ["Zn", "8q", 0.1037, 0.2609, 0.5], ["Zn", "8q", 0.1403, 0.071, 0.5]], "relaxed_in": "r²SCAN", "starting_structure": "a calculated one from the Alexandria database"}, "values": {"mean_charges_e": {"Ti": 1.22, "Rh": -1.63, "Zn": -0.77}, "charges_of_unlike_sites_e": {"Ti1": 1.07, "Ti2": 1.4, "Ti3": 0.98, "Ti4": 1.4, "Ti5": 1.19, "Zn1": -0.17, "Zn2": -0.85, "Zn3": -0.83}, "mean_basin_volumes_Å3": {"Ti": 11.5, "Rh": 20.5, "Zn": 18.1}}, "ground_state": {"method": "r²SCAN", "program": "our DFT code", "energy_above_hull_meV_per_atom": 47, "magnetic_order": "ferromagnetic"}, "run_times": {"this_property": ["Our DFT code, r²SCAN single point with Bader charges (24 atoms, 384 k-points, spin-polarised): 3.1 min on 16 vCPUs (Intel Xeon)."]}}